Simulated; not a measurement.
{"formula": "Mg14MnCrO16", "space_group": "Pmmm", "property": "magnetic ground state among collinear orders", "method": {"name": "r²SCAN+U (U = 1.7 eV on Mn and 1 eV on Cr)", "program": "dft", "known_error": "On oxides and halides with a U in our tests, it told rightly whether a magnet has a net moment or is an antiferromagnet in 158 of 184, missed measured ordered moments by 0.3 μB on average, and gave an order to 10 of 11 that really have none. Its competing phases and elements may have used any of our builds. Put on one zero, their energies agreed within 0.13 meV per atom in nine of ten, but about one magnetic run in fifty ended in another state."}, "notes": ["The moments are spins alone, and a site's is that within a sphere whose radius is about 0.4 of its atom's shortest bond.", "A label such as O3 counts that element's sites, in the structure's order.", "In our tests on oxides, the gap in r²SCAN with a U missed measured ones by 0.5 eV on average, and was about as often too wide as too narrow.", "With a U, an order of the d orbitals can distort a crystal far more than it really does."], "caution": "Some of these results are doubtful; see the notes after them.", "values": {"magnetic_order": "antiferromagnetic", "kind_of_order_is_decided_in_this_method": true, "net_moment_μB_per_formula_unit": 0.0, "site_moments_μB": {"Mn": [4.15, -4.15], "Cr": [3.16, -3.16], "O3": [0.03, -0.03], "O6": [0.04, -0.04], "O7": [0.04, -0.04], "O8": [0.04, -0.04]}, "list_of_orders": [{"order": "the ground state's order (spins opposed in all of the Mn–Mn pairs at 4.23 Å, none of the Cr–Cr pairs at 4.23 Å and half of the Cr–Mn pairs at 6.00 Å)", "energy_meV_per_magnetic_atom": -13.7}, {"order": "spins opposed in all of the Mn–Mn pairs at 4.23 Å, all of the Cr–Cr pairs at 4.23 Å and all of the Cr–Mn pairs at 6.00 Å", "energy_meV_per_magnetic_atom": -10.4}, {"order": "spins opposed in all of the Mn–Mn pairs at 4.23 Å, all of the Cr–Cr pairs at 4.23 Å and half of the Cr–Mn pairs at 6.00 Å", "energy_meV_per_magnetic_atom": -10.0}, {"order": "Cr opposed to Mn (spins opposed in none of the Mn–Mn pairs at 4.23 Å, none of the Cr–Cr pairs at 4.23 Å and all of the Cr–Mn pairs at 6.00 Å)", "energy_meV_per_magnetic_atom": -0.9}, {"order": "parallel spins", "energy_meV_per_magnetic_atom": 0}]}, "structure": {"cell": {"a": 4.23, "b": 8.41, "c": 8.563}, "sites": [["Mg", "1a", 0, 0, 0], ["Mg", "1g", 0, 0.5, 0.5], ["Mg", "2o", 0.5, 0.2503, 0], ["Mg", "2p", 0.5, 0.252, 0.5], ["Mg", "2s", 0.5, 0, 0.2476], ["Mg", "2t", 0.5, 0.5, 0.2535], ["Mg", "4u", 0, 0.252, 0.2512], ["Mn", "1c", 0, 0, 0.5], ["Cr", "1e", 0, 0.5, 0], ["O", "1b", 0.5, 0, 0], ["O", "1d", 0.5, 0, 0.5], ["O", "1f", 0.5, 0.5, 0], ["O", "1h", 0.5, 0.5, 0.5], ["O", "2m", 0, 0.2525, 0], ["O", "2n", 0, 0.2545, 0.5], ["O", "2q", 0, 0, 0.2408], ["O", "2r", 0, 0.5, 0.263], ["O", "4v", 0.5, 0.2498, 0.2496]], "relaxed_in": "r²SCAN+U (U = 1.7 eV on Mn and 1 eV on Cr)", "starting_structure": "a calculated one from the Materials Project"}, "ground_state": {"method": "r²SCAN+U", "program": "dft", "energy_above_hull_meV_per_atom": 48}, "notes_on_the_results": {"notes": ["By their coarse meshes of k-points, the list's energies can be several meV off.", "The crystal's relaxation began in space group P4/mmm with 32 atoms in the primitive cell, and didn't keep that symmetry.", "The lowest calculated mixture of competing phases rests on the fitted energy of Mn, with which that metal's compounds are usually off by 0.1 eV for each of its atoms, and seldom by over 0.3. Alloys and other metal-rich compounds of Mn are left out in r²SCAN+U, and one of them might lower the mixture.", "Spins are opposed in all of the Mn–Mn pairs at 4.23 Å and in half of the Cr–Mn pairs at 6.00 Å. The pairs that O bridges at over 140° are Cr–O–Cr at 4.23 Å (180°), all parallel; and Mn–O–Mn at 4.23 Å (180°), all opposed.", "This is the lowest state found from eight collinear starts. The list's distances and energies, per Mn or Cr atom, are from rougher runs with fewer k-points, on the structure relaxed from parallel spins. With the full k-points, and relaxed only where that promised a gain, this state lies 13.7 meV per Mn or Cr atom below parallel spins. Relaxing this order promised next to no gain, so its structure is the one to which the parallel start relaxed. In rougher runs, whose k-points may differ, another magnetic order lies only 3.3 meV per Mn or Cr atom above the one that is given, and has a gap in r²SCAN+U that is about 0.6 eV wider. The list leaves out further states, from −9.5 up.", "The electrons with a U may settle in several states, and this is the lowest that a search found in this cell. The orbitals with a U have less symmetry than the starting structure, and the atoms were free to follow."]}}